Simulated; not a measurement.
{"formula": "Ru3Rh", "space_group": "P-6m2", "property": "Mössbauer parameters", "of": {"nucleus": "99Ru"}, "method": {"name": "r²SCAN", "program": "dft", "known_error": "In our tests its isomer shifts missed 11 measured ones by 0.06 mm/s on average, of a range of 1.9."}, "notes": ["The parameters are for atoms at rest. Velocities are for the γ ray of 89.4 keV. The coupling is eQVzz, for the excited level's tabulated quadrupole moment Q of +231 mb (Stone, IAEA, INDC(NDS)-0833, 2021). A site's number counts its element's sites in the structure's order.", "The isomer shift is against Ru metal, from the density at the nucleus by a straight line that is fitted to the measured shifts of 11 sites. Four of those are complex ions, which we calculated in salts of our own choice. We haven't compared this nucleus's calculated couplings with measured ones."], "caution": "Some of these results are doubtful; see the notes after them.", "structure": {"cell": {"a": 2.704, "c": 8.563}, "sites": [["Ru", "1a", 0, 0, 0], ["Ru", "2h", "1/3", "2/3", 0.2446], ["Rh", "1b", 0, 0, 0.5]], "relaxed_in": "r²SCAN", "starting_structure": "a calculated one from the Alexandria database"}, "values": {"sites": {"Ru1": {"isomer_shift_mm_per_s": 0.06, "quadrupole_coupling_mm_per_s": -0.1, "Vzz_1e21_V_per_m2": -1.35, "asymmetry": 0, "Vzz_axis": "along c"}, "Ru2": {"isomer_shift_mm_per_s": 0.0, "quadrupole_coupling_mm_per_s": 0.03}}, "mean_isomer_shift_mm_per_s": 0.02}, "ground_state": {"method": "r²SCAN", "program": "dft", "energy_above_hull_meV_per_atom": 2, "magnetic_order": "none"}, "notes_on_the_results": {"notes": ["At Ru2, a coarser mesh of k-points changes the quadrupole coupling by 0.01 mm/s.", "So its gradient, in 10²¹ V/m², isn't given as a value: Vzz = +0.42 along c and η = 0.", "By Löwdin's projections, Ru1's d orbitals hold 7.15 electrons, and dxy + dx²−y² − (dxz + dyz)/2 − dz² is +0.04, with z along the axis of Vzz; Ru2's d orbitals hold 7.18 electrons, and dxy + dx²−y² − (dxz + dyz)/2 − dz² is +0.04, with z along the axis of Vzz. These counts move charge from anions to cations, so they compare only between sites with like neighbours, and to about 0.03 electron. A positive imbalance makes Vzz more positive, but uneven p orbitals, which aren't counted, often outweigh it."]}, "run_times": {"this_property": ["r²SCAN single point with electric field gradients (4 atoms, 21,853 k-points): 20 s on 16 vCPUs (Intel Xeon).", "r²SCAN single point with electric field gradients (4 atoms, 9,000 k-points): 32 s on 4 vCPUs (Intel Xeon).", "r²SCAN single point (4 atoms, 4,608 k-points): 23 s on 4 vCPUs (Intel Xeon).", "Together these used 9.0 vCPU-minutes."]}}